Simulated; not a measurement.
{"formula": "Zn2TiO4", "space_group": "P4_322", "property": "point defect", "of": {"defect": "Cl on O's site", "site": ["O", "8d", 0.0244, 0.2646, 0.2503]}, "method": {"name": "r²SCAN supercell at one k-point, searched from several starting structures in PBEsol, relaxed in VASP, given its energies by single points in our DFT code, corrected for its size, and set against HSE06's band edges", "program": "VASP 6.6.1 for the supercells' structures, with our DFT code for their energies, our DFT code for the band edges and the permittivity, and pydefect 0.10.1 for the correction", "known_error": "Twenty donors' levels were 0.15 eV from measured ones on average, but the seven deeper than 0.1 eV were 0.4 off and the worst 1.4; formation energies were 0.5 eV off for Schottky and Frenkel pairs, nearly all in halides, and a like calculation of neutral oxygen vacancies was 0.8 eV off. All those tests but the oxygen vacancies' had VASP's energies for the supercells, and not our DFT code's. The cells weren't relaxed again in our DFT code, which would usually change the energies only slightly. A capture's relaxation and emission peak are more sensitive to that."}, "notes": ["Charges from +1 to −1 were calculated, in a supercell of 112 atoms whose images lie 11.9 Å apart. There, at one mean-value k-point, away from Γ, VASP relaxed eleven defect structures with PBEsol, and then, with r²SCAN, the best at each charge that the defect held. A relaxation stops, often at its first step in the second functional, once it is predicted to gain under 4 meV more in the first or 8 meV in the second, and that gain is counted. One that runs out of steps may have up to 50 meV left. The size correction (after Kumagai and Oba) uses a static permittivity of 20 to 27 by axis. Of two sites it is on the one that is lowest at a charge of +1, by 0.31 eV in PBEsol. Its other charges were started only there, and on another site its levels may differ.", "Only the nearest neighbours are listed, so longer bonds may be left out. In such a compound of Ti, HSE06's gap may be too wide as well as too narrow, and the levels' depths err with it. The edges' error also passes into the formation energies of charged states, and of those with a shallow or localised carrier.", "The remaining notes are on the crystal's structure and ground state.", "The gap in r²SCAN is typically 20 to 30% too narrow, by our tests."], "caution": "Some of these results are doubtful; see the notes after them.", "structure": {"cell": {"a": 5.999, "c": 8.38}, "sites": [["Zn", "4a", 0, 0.2432, 0], ["Zn", "4c", 0.2534, 0.2534, 0.625], ["Ti", "4b", 0.5, 0.2376, 0], ["O", "8d", 0.0244, 0.2646, 0.2503], ["O", "8d", 0.265, 0.4844, 0.0168]], "relaxed_in": "r²SCAN", "starting_structure": "a measured one from the Crystallography Open Database"}, "values": {"host_band_gap_eV": 4.16, "stable_charges": [1, 0], "further_charges_may_be_stable": true, "transition_levels": [{"charges": "+1/0", "above_valence_band_eV": 3.57, "below_conduction_band_eV": 0.59, "kind": "electron localised at the defect"}], "formation_energy_with_fermi_level_at_valence_band_top_eV": {"+1": -1.92, "0": 1.65}, "formation_energy_with_fermi_level_in_mid_gap_eV": 0.16, "growth_for_these_energies": {"favours_the_defect": "most", "chemical_potentials_from_elements_at_0_K_eV": {"Cl": -2.07, "O": -3.27}, "in_equilibrium_with": ["the phases into which the crystal would decompose, in its place", "elemental Zn", "solid ZnO from the Materials Project", "solid ZnCl₂ from the Materials Project"]}, "unpaired_electrons": {"+1": 0, "0": 1}, "capture_of_a_carrier": {"charge_before": 0, "captures": "hole", "zero_phonon_line_eV": 3.57, "relaxation_energy_eV": 0.83, "mean_phonon_energy_meV": 66, "huang_rhys_factor": 12.7, "classical_barrier_to_nonradiative_capture_eV": 2.24, "emission_peak_if_radiative_eV": 2.73, "emission_width_at_300_K_eV": 0.6}}, "ground_state": {"method": "r²SCAN", "program": "our DFT code", "energy_above_hull_meV_per_atom": 13, "magnetic_order": "none"}, "notes_on_the_results": {"notes": ["Aligned by the mean electrostatic potential, HSE06's valence-band top lies 0.85 eV below r²SCAN's, and its conduction-band bottom 0.54 eV above r²SCAN's, whose gap is 2.76 eV with the supercell's settings. Unless it is said below, a deep level stays put while those edges move, so its depth changes by that edge's shift.", "The formation energies and levels are from single points in our DFT code with r²SCAN, at the same k-point, on the structures that VASP relaxed: the perfect cell's and the defect's at a charge of +1, and also as the trapped electron distorts it. The elements' energies are our DFT code's too, as the chemical potentials are. The structures, the spins, the orbitals that decide which states count and the relaxation that follows a capture are VASP's. So are r²SCAN's own gap and band edges above, and the energy by which the perfect crystal traps a carrier, which therefore compares only roughly with the energies here.", "At the level (+1/0) the electron is localised on a pair of Ti that were 2.97 Å apart. Its energy is taken from the orbital that it fills, in the distorted cell with that orbital empty, since r²SCAN would spread it out, and moves with the conduction-band bottom from r²SCAN to HSE06. It isn't known whether the defect can turn negative, since no starting structure put a second electron into the first one's distortion.", "At a charge of +1, it has 3 Zn at 2.31 to 2.41 Å and 1 Ti at 2.49 Å, where O had 1 Ti at 1.91 Å and 3 Zn at 1.97 to 2.11 Å, and lies 0.3 Å off the site. At a charge of 0 the defect has the localised electron. It is shared by two Ti, which close from 2.97 to 2.80 Å and hold 53% and 29% of its orbital.", "These energies put the crystal 13 meV per atom above its competing phases of other formulas, which is within the functional's error, so it is taken as level with them, which narrows the chemical potentials' range or fixes them.", "At a charge of 0 the defect can capture a hole from the valence-band top, which frees 3.57 eV. The atoms then move, by 1.9 amu^½ Å in mass-weighted distance, and give 0.83 eV to phonons, so the emission peaks at 2.73 eV. Of that relaxation, 0.29 eV is the correction for the cell's size, mostly for the ions' polarisation beyond it. The motion and its forces are only those within the cell. By the forces that set off that motion, the phonons' mean energy is 66 meV, and so the Huang–Rhys factor is 13. That makes the band 0.55 eV wide at half its height in the cold, and 0.60 eV at 300 K. The two states' parabolas cross 2.2 eV up, which is the classical barrier to capture without light. Any error in HSE06's gap passes into these energies. Stiff modes rule the phonons' mean energy, so the Huang–Rhys factor is a lower bound. The hole is taken from its band's edge, though by this method it first traps itself in this crystal, by 0.47 eV, which would lower the zero-phonon line by as much. In our tests in GaN, this method's emission peaks were 0.15 to 0.9 eV too low.", "At a charge of −1 the extra electrons spread widely from each of the search's usual starting structures that settled in PBEsol, whose conduction band lies too low. So four distorted starting structures were relaxed again at a k-point where that band lies 0.16 eV higher. None gave a settled structure with those electrons localised in the gap. A DX centre isn't ruled out.", "By this method an electron also traps itself in the perfect crystal, by 0.32 eV, so no more than the rest of its depth binds it to the defect.", "Cl₂ and O₂ are taken as no richer than at 1000 K and 1 bar, and all else is at 0 K. With the Fermi level less than 1.92 eV above the valence-band top its energy is below zero, so it would form until it had pushed the Fermi level back. The supercell's shape and volume were held, and the strain around this Cl reaches its images, so the formation energies may be too high or too low."]}, "run_times": {"this_property": ["Our DFT code, r²SCAN single point, 4 runs: from 11 s (28 atoms, 36 k-points) to 2.0 min (112 atoms, 1 k-point) on 4 vCPUs, summing to 5.5 min.", "Our DFT code, HSE06 single point with band energies (28 atoms, 32 k-points, bands at 3 k-points): 2.1 min on 16 vCPUs (AMD EPYC).", "Our DFT code, r²SCAN single point with band energies, 2 runs (28 atoms, 64 k-points): 30 s (bands at 4 k-points) and 40 s (bands at 14 k-points) on 4 vCPUs.", "Our DFT code, r²SCAN DFPT Γ-point phonons, permittivity and Born charges with their ground state (28 atoms, 64 k-points, further k-points of its own for the field's response): 11 min on 4 vCPUs (Intel Xeon Platinum 8259CL).", "pydefect, finite-size charge corrections, 14 runs: 1 to 3 s each on 4 vCPUs, summing to 29 s.", "Its runs, timed or not, include those on the perfect crystal, and any on an element, but not those behind its hull of competing phases."]}}